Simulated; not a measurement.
{"property": "how strain changes a point defect's energies", "host": "B2 RuAl", "formula": "RuAl", "defect": "Sn on a site of Al", "symbol": "Sn_Al", "method": "Plane-wave PAW DFT, in a supercell of 128 sites with 6×6×6 k-points, Methfessel–Paxton smearing of 0.2 eV and the defect's own symmetry, at 0 K and without vibrations, dispersion or spin–orbit coupling. It started on that site and was rattled and relaxed, and no other site was searched. PBEsol relaxed the atoms to 0.005 eV/Å without strain, and to 0.01 at each strain of the series. r²SCAN and RPBE each moved the atoms again, without strain. Each method has its own lattice and elastic constants, and its cutoff's middle is 390 eV in PBEsol, 450 eV in r²SCAN and 390 eV in RPBE. Each relaxed cell was searched for lower electronic states of that symmetry. A strained one starts from the unstrained structure and magnetic order, so another form may come lower under strain. Dipoles come from the stress less the perfect supercell's, averaged over the defect's own symmetry.", "known_error": "On about 4×4×4 k-points the main method (PBEsol, or RPBE in Fe, Co and Ni) missed 63 measured volumes of solutes and vacancies in elemental metals by just over 25% of their mean size on average, with every clear sign right, which narrowly fails a mark that was set beforehand. It was worst in iron and for both vacancies that were checked, whose contractions came out about twice the measured ones. No compound was checked. The series' departures from straight lines depend on the k-mesh, and are unsure.", "definitions": "Strain and stress are positive in tension. The conventional cell's a lies along x and its b in the plane of x and y, and tensors are listed as xx, yy, zz, yz, xz and xy. The elastic dipole is minus the formation energy's slope in the strain, with the atoms' chemical potentials fixed. The relaxation volume is that energy's slope in the pressure, where 1 Å³ is 6.24 meV/GPa. It's the crystal's change of volume at a fixed number of sites. An atom's listed neighbours are only its nearest, and may leave out bonds that are over about a tenth longer. Under biaxial strain the crystal is a film on the named plane with a free face, and under uniaxial stress a bar along the named direction with free sides, both by linear elasticity.", "notes": [], "host_crystal": {"space_group": "Pm-3m", "a_b_c_Å": {"PBEsol": [2.976, 2.976, 2.976], "r²SCAN": [2.983, 2.983, 2.983], "RPBE": [3.021, 3.021, 3.021]}, "volume_per_atom_Å3": {"PBEsol": 13.18, "r²SCAN": 13.27, "RPBE": 13.79}, "bulk_modulus_GPa": {"PBEsol": 219, "r²SCAN": 221, "RPBE": 194}, "elastic_constants_in_PBEsol_GPa": {"C11": 337, "C12": 160, "C44": 136}}, "structure_in_PBEsol": {"point_group_within_0.04_Å": "m-3m", "in_words": "One Sn has 8 Ru at 2.63 Å, and lies on a site of Al, which in the perfect crystal has 8 neighbours at a mean 2.58 Å.", "nearest_atoms_Å": ["Sn 0.00 0.00 0.00", "Ru -1.52 -1.52 -1.52", "Ru -1.52 -1.52 1.52", "Ru 1.52 -1.52 -1.52", "Ru 1.52 -1.52 1.52", "Ru -1.52 1.52 -1.52", "Ru 1.52 1.52 -1.52", "Ru -1.52 1.52 1.52", "Ru 1.52 1.52 1.52"]}, "Bader_charges_and_volumes_in_PBEsol": "Sn +0.56 e and 13.9 Å³; the perfect host's Al +1.95 e and 5.3 Å³; the perfect host's Ru -1.95 e and 21.1 Å³", "elastic_dipole_eV": {"PBEsol": [8.7, 8.7, 8.7, 0.0, 0.0, 0.0], "r²SCAN": [9.0, 9.0, 9.0, 0.0, 0.0, 0.0], "RPBE": [8.4, 8.4, 8.4, 0.0, 0.0, 0.0]}, "relaxation_volume_Å3": {"PBEsol": 6.4, "r²SCAN": 6.6, "RPBE": 6.9}, "slopes_of_the_formation_energy": {"meV_per_%_of_biaxial_strain": {"(0 0 1)": {"PBEsol": -92, "r²SCAN": -97, "RPBE": -89}}, "meV_per_%_of_strain_under_uniaxial_stress": {"[1 0 0]": {"PBEsol": -31, "r²SCAN": -33, "RPBE": -30}}}, "agreement_of_the_methods": "Each of the defect's volumes and slopes has 3 methods. Of the 3 that aren't close to zero, they agree on every sign, and their range is a median 8% of the largest size.", "series_in_PBEsol": {"hydrostatic_pressure": {"volume_change_%": [-1.5, 0.0, 1.5], "pressure_GPa": [3.41, 0.0, -3.17], "defect": {"change_in_formation_energy_meV": [134, 0, -128], "mean_distance_from_Sn_to_its_8_nearest_Ru_Å": [2.615, 2.627, 2.64]}}, "biaxial_strain_on_(0 0 1)": {"strain_%": [-2.0, -1.0, 0.0, 1.0, 2.0], "stress_GPa": [-7.35, -3.56, 0.0, 3.35, 6.53], "volume_change_per_unit_strain": 1.05, "defect": {"change_in_formation_energy_meV": [205, 97, 0, -86, -161], "mean_distance_from_Sn_to_its_8_nearest_Ru_Å": [2.61, 2.618, 2.627, 2.636, 2.645]}}, "uniaxial_stress_along_[1 0 0]": {"strain_%": [-1.0, 0.0, 1.0], "stress_GPa": [-2.4, 0.0, 2.28], "volume_change_per_unit_strain": 0.36, "defect": {"change_in_formation_energy_meV": [33, 0, -29], "mean_distance_from_Sn_to_its_8_nearest_Ru_Å": [2.624, 2.627, 2.63]}}}, "run_times": ["PBEsol relaxation, in the DFT code (128 atoms): 33 s on 32 vCPUs (Intel Xeon).", "PBEsol relaxation and search for lower states of the perfect supercell, in the DFT code (128 atoms): 69 s on 32 vCPUs (AMD EPYC).", "PBEsol relaxation and search for lower states, in the DFT code (128 atoms): 245 s on 32 vCPUs (Intel Xeon).", "PBEsol relaxations and searches for lower states under strain of the perfect supercell, in the DFT code, 3 runs (128 atoms): 167 to 805 s each on 32 vCPUs (AMD EPYC).", "PBEsol relaxations and searches for lower states under strain, in the DFT code, 3 runs (128 atoms): 377 to 1,418 s each on 32 vCPUs (AMD EPYC, Intel Xeon).", "r²SCAN relaxation and search for lower states of the perfect supercell, in the DFT code (128 atoms): 114 s on 32 vCPUs (AMD EPYC).", "r²SCAN relaxation and search for lower states, in the DFT code (128 atoms): 352 s on 32 vCPUs (Intel Xeon).", "RPBE relaxation and search for lower states of the perfect supercell, in the DFT code (128 atoms): 80 s on 32 vCPUs (AMD EPYC).", "RPBE relaxation and search for lower states, in the DFT code (128 atoms): 439 s on 32 vCPUs (Intel Xeon)."]}